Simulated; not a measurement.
{"formula": "ScPd2Sn", "space_group": "Fm-3m", "property": "Mössbauer parameters", "of": {"nucleus": "119Sn"}, "method": {"name": "r²SCAN", "program": "dft", "known_error": "In our tests its isomer shifts missed 27 measured ones by 0.12 mm/s on average, and its splittings were typically a quarter off, and too large for tin(II)."}, "notes": ["The parameters are for atoms at rest.", "The isomer shift is against CaSnO₃ or SnO₂, from the density at the nucleus by a straight line that is fitted to measured shifts. How well it ranks similar crystals hasn't been tested.", "The values leave out spin–orbit coupling."], "structure": {"cell": {"a": 6.539}, "sites": [["Sc", "4a", 0, 0, 0], ["Pd", "8c", 0.25, 0.25, 0.25], ["Sn", "4b", 0.5, 0.5, 0.5]], "relaxed_in": "r²SCAN", "starting_structure": "a measured one from the Crystallography Open Database"}, "values": {"sites": {"Sn": {"isomer_shift_mm_per_s": 1.42, "quadrupole_splitting_mm_per_s": 0}}}, "ground_state": {"method": "r²SCAN", "program": "dft", "energy_above_hull_meV_per_atom": 0, "magnetic_order": "none"}, "notes_on_the_results": {"notes": ["By Löwdin's projections, Sn's valence shell holds 1.36 s and 3.18 p electrons. These counts move charge from anions to cations, so they compare only between sites with like neighbours, and to about 0.03 electron. In a few test crystals an s electron was worth about +3.6 mm/s of shift, and a p electron −0.4."]}, "run_times": {"this_property": ["r²SCAN single point with electric field gradients, 2 runs (4 atoms): 5 s (18×18×18 k-mesh) and 9 s (24×24×24 k-mesh) on 4 vCPUs (AMD EPYC).", "r²SCAN single point (4 atoms, 15×15×15 k-mesh): 5 s on 4 vCPUs (AMD EPYC).", "Together these used 76 vCPU-seconds."]}}